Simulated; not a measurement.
{"formula": "CdZnS2", "space_group": "Pna2_1", "property": "point defect", "of": {"defect": "interstitial Cd"}, "method": {"name": "HSE06 supercell at one k-point, with the atoms held where r²SCAN left them after a search in PBEsol, and corrected for its size", "program": "VASP 6.6.1, with our DFT code for the band gap and the permittivities, and pydefect 0.10.1 for the correction"}, "notes": ["Charges from +2 to 0 were calculated, in a supercell of 48 atoms whose images lie 9.5 Å apart. There, at one mean-value k-point, away from Γ, VASP relaxed seven defect structures with PBEsol, and then, with r²SCAN, the best at each charge that the defect held. A relaxation stops, often at its first step in the second functional, once it is predicted to gain under 4 meV more in the first or 8 meV in the second, and that gain is counted. One that runs out of steps may have up to 50 meV left. The size correction (after Kumagai and Oba) uses a static permittivity of 8.6 to 9.2 by axis.", "Each charge's spin was chosen at a k-point that splits degenerate levels, and in PBEsol unless another came close there, so a higher one may be the true one. Only its likeliest places were calculated, so a lower one may have been missed. Only the nearest neighbours are listed, so longer bonds may be left out.", "The remaining notes are on the crystal's structure and ground state.", "The gap in r²SCAN is typically 20 to 30% too narrow, by our tests."], "caution": "Some of these results are doubtful; see the notes after them.", "values": {"host_band_gap_eV": 2.69, "stable_charges": [2, 1, 0], "further_charges_may_be_stable": true, "transition_levels": [{"charges": "+2/+1", "above_valence_band_eV": 2.15, "below_conduction_band_eV": 0.54}, {"charges": "+1/0", "above_valence_band_eV": 2.39, "below_conduction_band_eV": 0.29}]}, "structure": {"cell": {"a": 6.866, "b": 7.988, "c": 6.5}, "sites": [["Cd", "4a", 0.0876, 0.1235, 0], ["Zn", "4a", 0.0781, 0.6261, -0.0003], ["S", "4a", 0.0678, 0.6115, 0.6402], ["S", "4a", 0.097, 0.1386, 0.6083]], "relaxed_in": "r²SCAN", "starting_structure": "a calculated one from the Alexandria database"}, "ground_state": {"method": "r²SCAN", "program": "our DFT code", "energy_above_hull_meV_per_atom": 6, "magnetic_order": "none"}, "notes_on_the_results": {"notes": ["VASP then ran HSE06 on four of the defect's structures and on the perfect cell, with the atoms held. Those are the states that were stable in r²SCAN or might become so, and the hybrid hasn't tested any other charge. The valence-band top is the perfect cell's highest level, moved by r²SCAN's step from its k-point to the true top, and the gap of 2.7 eV is HSE06's by our DFT code.", "As the Fermi level rises through the gap, the defect's charge goes from +2 to +1, then 0. (+2/+1) lies 2.15 eV above the valence-band top and 0.54 eV below the conduction-band bottom. (+1/0) lies 2.39 eV above the valence-band top and 0.29 eV below the conduction-band bottom. No negative state was found to be stable in the gap.", "Counting from the valence-band top, the study from r²SCAN's energies, in the same gap, has (+2/+1) at 1.86 eV; (+1/0) unsettled at 2.50 eV. That study's energy at a charge of +1 isn't plain r²SCAN's, whose self-interaction tends to spread a carrier. The trapped electron's energy is taken from its orbital, as calculated in the same structure without that carrier. Not all of that study's levels are settled.", "At a charge of +2, it has 6 S at 2.62 to 3.04 Å, 1 Zn at 2.83 Å and 2 Cd at 2.86 to 2.93 Å. At a charge of +1, with one unpaired electron and 39% of the atoms' spin on one Cd, it has 5 S at 2.66 to 3.12 Å, 3 Cd at 2.78 to 3.18 Å and 3 Zn at 2.81 to 3.16 Å. At a charge of 0, it has 3 Cd at 2.72 to 3.06 Å, 5 S at 2.72 to 3.26 Å and 3 Zn at 2.76 to 3.10 Å.", "With self-interaction taken out, the study in r²SCAN traps an electron 0.82 eV from the conduction-band bottom, at a charge of +1. Methods can differ by half an eV or more on such a carrier, even on one structure.", "No run was made at a negative charge, since the search stops where PBEsol shows no level of the defect's own for more electrons, so such a state isn't ruled out.", "HSE06 often makes so wide a gap too narrow, by a few tenths of an eV or, in the widest, by over 2 eV, so levels may lie further from one edge or both than is given, and one just inside the true gap may be missed."], "on_the_method": {"known_error": "This sort of defect wasn't checked systematically, but donors' levels deeper than 0.1 eV were 0.3 eV from measured ones on average, and anion vacancies' 0.5 eV."}}, "run_times": {"this_property": ["Our DFT code, r²SCAN single point (16 atoms, 36 k-points): 22 s on 4 vCPUs (AMD EPYC).", "Our DFT code, HSE06 single point (16 atoms, 36 k-points): 91 s on 16 vCPUs (AMD EPYC).", "Our DFT code, r²SCAN single point with band energies (16 atoms, 54 k-points, bands at 4 k-points): 28 s on 4 vCPUs (AMD EPYC).", "Our DFT code, r²SCAN DFPT Γ-point phonons, permittivity and Born charges with their ground state (16 atoms, 48 k-points, 150-point k-mesh for the density and further k-points of its own for the field's response): 2.8 min on 16 vCPUs (AMD EPYC).", "pydefect, finite-size charge corrections, 18 runs: 2 to 4 s each on 4 vCPUs (AMD EPYC), summing to 43 s.", "Its runs, timed or not, include those on the perfect crystal, and the semilocal search for the defect's structures."]}}